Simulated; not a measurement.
{"formula": "Ba2PdInO6", "space_group": "Fm-3m", "property": "magnetocrystalline anisotropy and orbital moments", "method": {"name": "r²SCAN with spin–orbit coupling, by second variation with a local stand-in for r²SCAN's exchange–correlation kernel in the spins' response", "program": "dft", "known_error": "On 20 ferromagnetic metals in our tests, given their measured structures and orders, it had the measured easy direction for 15 and the anisotropy constant within a factor of two for 10, but another order can reverse its sign."}, "notes": ["These values belong to the calculated collinear order, which may well not be the real one, and another order would have others.", "The finest k-mesh has 343 points, with 86 empty bands and a smearing of 0.1 eV.", "By its cubic symmetry the crystal has no anisotropy of second order.", "The remaining notes are on the crystal's structure and ground state.", "Without a U, r²SCAN can turn an insulating oxide or halide with moments into a metal.", "r²SCAN can give a metal moments that are too large, or that the real one lacks, and can choose the wrong order."], "caution": "The crystal's structure or ground state is in some doubt; see the notes after the results.", "values": {"anisotropy_constant_MJ_per_m3": null}, "structure": {"cell": {"a": 8.227}, "sites": [["Ba", "8c", 0.25, 0.25, 0.25], ["Pd", "4a", 0, 0, 0], ["In", "4b", 0.5, 0.5, 0.5], ["O", "24e", 0.2414, 0, 0]], "relaxed_in": "r²SCAN", "starting_structure": "a calculated one from the Alexandria database"}, "ground_state": {"method": "r²SCAN", "program": "dft", "energy_above_hull_meV_per_atom": 73, "magnetic_order": "ferromagnetic"}, "notes_on_the_results": {"notes": ["None of the figures below is given as a value, since it is an oxide or a halide that comes out as a metal, which is often false and then spoils the anisotropy.", "Spin–orbit coupling is added to the collinear state by second variation. In r²SCAN the spin moments within atomic spheres are Pd 0.28, O 0.10 μB. The net spin moment gives μ₀M = 0.08 T.", "Orbital moments within atomic spheres, in second variation, with the spins along a, and positive where parallel to the atom's spin: Pd 0.038; O 0.009 μB.", "The remaining notes are on the crystal's structure and ground state.", "The Pd ions lie on a symmetry axis and, by a rough count from the net moment, may have their d level partly filled. Uniform strains that split it led to no clearly lower state, but no run started from a Jahn–Teller distortion that alternates from ion to ion. So r²SCAN could have missed a gap that needs such a distortion, or an order of the orbitals or charges."]}, "run_times": {"this_property": ["r²SCAN single point with force-theorem magnetic anisotropy (10 atoms, 7×7×7 k-mesh, spin-polarised): 41 s on 4 vCPUs (Intel Xeon)."]}}